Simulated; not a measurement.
{"formula": "AgGaP2S6", "space_group": "C2", "property": "infrared spectrum", "method": {"name": "r²SCAN+rVV10, from the harmonic vibrations at Γ and the Born charges, with the response to a field in r²SCAN", "program": "dft", "known_error": "In our tests of r²SCAN on 200 measured infrared and Raman lines of 41 crystals, half of the frequencies were within 1.6% and nine in ten within 7%, soft ones worst, but no intensity was compared with a measurement."}, "notes": ["By symmetry, the optical modes are 13A + 14B, seen in both Raman and infrared spectra.", "Only a few kinds of bond are examined in naming a mode's motion, so it may also stretch others.", "The lines are at their harmonic, transverse frequencies. Stability away from Γ wasn't calculated. Intensities are areas, averaged over directions and for a mole of the formula as it's written. A relative one has the largest as 100. Brackets give the direction of the field that is absorbed. Only the main shares of the kinetic energy are given.", "The remaining notes are on the crystal's structure and ground state.", "r²SCAN+rVV10 puts Cu's and Ag's filled d levels too high, so such a compound's gap is typically 0.6 to 1.1 eV too narrow, and can close."], "values": {"infrared_active_lines": 27, "strongest_line_cm-1": 553, "its_intensity_km_per_mol": 779, "total_intensity_km_per_mol": 3438, "highest_polar_longitudinal_frequency_cm-1": 582, "lines": [{"frequency_cm-1": 36, "symmetry": "B (⊥ b)", "relative_intensity": 0, "raman_active": true, "kinetic_energy": "Ag 66%, Ga 16%, S 15%"}, {"frequency_cm-1": 65, "symmetry": "B (⊥ b)", "relative_intensity": 0, "raman_active": true, "kinetic_energy": "Ag 59%, S 27%"}, {"frequency_cm-1": 67, "symmetry": "A (∥ b)", "relative_intensity": 0, "raman_active": true, "kinetic_energy": "Ag 59%, S 26%"}, {"frequency_cm-1": 97, "symmetry": "B (⊥ b)", "relative_intensity": 11, "raman_active": true, "kinetic_energy": "S 73%", "motion": "turns P₂S₆ groups"}, {"frequency_cm-1": 97, "symmetry": "A (∥ b)", "relative_intensity": 10, "raman_active": true, "kinetic_energy": "S 74%", "motion": "turns P₂S₆ groups"}, {"frequency_cm-1": 133, "symmetry": "B (⊥ b)", "relative_intensity": 2, "raman_active": true, "kinetic_energy": "Ga 40%, P 32%, S 22%"}, {"frequency_cm-1": 138, "symmetry": "B (⊥ b)", "relative_intensity": 46, "raman_active": true, "kinetic_energy": "Ga 64%, S 33%", "motion": "stretches Ga–S"}, {"frequency_cm-1": 139, "symmetry": "A (∥ b)", "relative_intensity": 48, "raman_active": true, "kinetic_energy": "Ga 65%, S 32%", "motion": "stretches Ga–S"}, {"frequency_cm-1": 180, "symmetry": "B (⊥ b)", "relative_intensity": 0, "raman_active": true, "kinetic_energy": "S 81%", "motion": "turns P₂S₆ groups"}, {"frequency_cm-1": 180, "symmetry": "B (⊥ b)", "relative_intensity": 2, "raman_active": true, "kinetic_energy": "S 88%", "motion": "bends P₂S₆ groups"}, {"frequency_cm-1": 183, "symmetry": "A (∥ b)", "relative_intensity": 4, "raman_active": true, "kinetic_energy": "S 91%", "motion": "bends P₂S₆ groups"}, {"frequency_cm-1": 194, "symmetry": "A (∥ b)", "relative_intensity": 0, "raman_active": true, "kinetic_energy": "S 99%", "motion": "bends P₂S₆ groups"}, {"frequency_cm-1": 218, "symmetry": "B (⊥ b)", "relative_intensity": 0, "raman_active": true, "kinetic_energy": "S 87%", "motion": "bends P₂S₆ groups"}, {"frequency_cm-1": 220, "symmetry": "A (∥ b)", "relative_intensity": 0, "raman_active": true, "kinetic_energy": "S 87%", "motion": "bends P₂S₆ groups"}, {"frequency_cm-1": 256, "symmetry": "B (⊥ b)", "relative_intensity": 15, "raman_active": true, "kinetic_energy": "S 85%", "motion": "bends P₂S₆ groups"}, {"frequency_cm-1": 258, "symmetry": "A (∥ b)", "relative_intensity": 10, "raman_active": true, "kinetic_energy": "S 90%", "motion": "bends P₂S₆ groups"}, {"frequency_cm-1": 260, "symmetry": "A (∥ b)", "relative_intensity": 4, "raman_active": true, "kinetic_energy": "S 92%", "motion": "bends P₂S₆ groups"}, {"frequency_cm-1": 275, "symmetry": "B (⊥ b)", "relative_intensity": 6, "raman_active": true, "kinetic_energy": "S 85%", "motion": "bends P₂S₆ groups"}, {"frequency_cm-1": 275, "symmetry": "A (∥ b)", "relative_intensity": 5, "raman_active": true, "kinetic_energy": "S 84%", "motion": "bends P₂S₆ groups"}, {"frequency_cm-1": 311, "symmetry": "B (⊥ b)", "relative_intensity": 15, "raman_active": true, "kinetic_energy": "S 66%, Ga 17%, P 16%", "motion": "bends P₂S₆ groups"}, {"frequency_cm-1": 373, "symmetry": "A (∥ b)", "relative_intensity": 0, "raman_active": true, "kinetic_energy": "S 82%, P 18%", "motion": "stretches P–P"}, {"frequency_cm-1": 444, "symmetry": "B (⊥ b)", "relative_intensity": 6, "raman_active": true, "kinetic_energy": "S 72%, P 27%", "motion": "stretches P–S symmetrically"}, {"frequency_cm-1": 547, "symmetry": "A (∥ b)", "relative_intensity": 15, "raman_active": true, "kinetic_energy": "P 71%, S 29%", "motion": "stretches P–S"}, {"frequency_cm-1": 548, "symmetry": "B (⊥ b)", "relative_intensity": 75, "raman_active": true, "kinetic_energy": "P 61%, S 39%", "motion": "stretches P–S antisymmetrically"}, {"frequency_cm-1": 549, "symmetry": "A (∥ b)", "relative_intensity": 12, "raman_active": true, "kinetic_energy": "P 68%, S 32%", "motion": "stretches P–S antisymmetrically"}, {"frequency_cm-1": 551, "symmetry": "B (⊥ b)", "relative_intensity": 52, "raman_active": true, "kinetic_energy": "P 62%, S 37%", "motion": "stretches P–S antisymmetrically"}, {"frequency_cm-1": 553, "symmetry": "A (∥ b)", "relative_intensity": 100, "raman_active": true, "kinetic_energy": "P 62%, S 38%", "motion": "stretches P–S antisymmetrically"}]}, "structure": {"cell": {"a": 6.043, "b": 10.476, "c": 6.781, "beta": 106.72}, "sites": [["Ag", "2a", 0, 0, 0], ["Ga", "2a", 0, 0.6658, 0], ["P", "4c", 0.0554, 0.3333, 0.1706], ["S", "4c", 0.2174, 0.5035, 0.2537], ["S", "4c", 0.2316, 0.6796, 0.7493], ["S", "4c", 0.2431, 0.3163, 0.7492]], "relaxed_in": "r²SCAN+rVV10", "starting_structure": "a calculated one, made by putting other elements into a structure from the Materials Project or the Crystallography Open Database and relaxing it with the learned potential PET-OMat"}, "ground_state": {"method": "r²SCAN+rVV10", "program": "dft", "energy_above_hull_meV_per_atom": 18, "magnetic_order": "none"}, "notes_on_the_results": {"notes": ["The Born charges, as means over directions and each element's atoms, are 1.18 for Ag, 3.44 for Ga, 2.27 for P and −1.53 for S. A line's dipole needn't follow from the mean Born charges, since their principal values run from 0.70 to 1.43 for Ag, from 2.00 to 4.17 for Ga, from 0.69 to 3.09 for P and from −2.54 to −0.60 for S.", "The remaining notes are on the crystal's structure and ground state.", "The crystal lies 18 meV per atom above another structure of this formula, one built by analogy with a form of AgGaP₂Se₆, in space group Pbca."]}, "run_times": {"this_property": ["r²SCAN+rVV10 finite-difference Γ-point phonons with their ground state (10 atoms, 80 k-points): 90 s on 16 vCPUs (Intel Xeon).", "r²SCAN DFPT permittivity and Born charges with their ground state (10 atoms, 80 k-points, further k-points of its own for the field's response): 40 s on 16 vCPUs (Intel Xeon).", "Together these used 35 vCPU-minutes."]}}